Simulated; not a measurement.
{"formula": "YMgPdGa", "space_group": "F-43m", "property": "orbital make-up of the electronic states", "method": {"name": "r²SCAN, with Löwdin's projections of the states", "program": "our DFT code", "known_error": "In our tests on 61 crystals, our DFT code and VASP agreed within 0.05 eV on a centre and 1 point on a share nine times in ten, but another choice of orbitals often changes a share by 10 to 60% of itself, and typically moves a centre by 0.1 eV, or by 0.3 for an early metal's d and 0.7 for a metal's p."}, "notes": ["Our DFT code projects the states on free atoms' orbitals, made orthogonal by Löwdin's method, and our own script averages over energy, so counts and shares are approximate.", "A shell's centre is the mean energy of the middle 80% of its filled states, over all its element's atoms, and its marks are the means around their 10% and 90% points. Its count includes its share of the bonds, so a formally empty shell has one too.", "Energies are from the Fermi level, and states are counted down to −12 eV, or −17 for Y 4d, Ga 4s and Ga 4p. A shell may have gaps between its marks, so its centre is a mean and needn't be a level. Weight in a distant band can pull a mark far out, and the centre too.", "Densities of states are of both spins, and are converged to about 5%, except beside narrow peaks and in dips. Those at the Fermi level are averaged over about 0.1 eV, so beside a steep edge they take in its tail.", "The rest of the states lies in shells that aren't named, such as most elements' outer s, or in no orbital, as between the atoms. Most metals' empty p shells aren't projected on, so their neighbours' counts and shares take in part of that weight.", "The d shell of Y is wide enough to take in part of the neighbours' states, so its weight in the filled states and at the Fermi level can be too high."], "structure": {"cell": {"a": 6.781}, "sites": [["Y", "4a", 0, 0, 0], ["Mg", "4b", 0.5, 0.5, 0.5], ["Pd", "4c", 0.25, 0.25, 0.25], ["Ga", "4d", 0.75, 0.75, 0.75]], "relaxed_in": "r²SCAN", "starting_structure": "a calculated one from the Alexandria database"}, "values": {"filled_shells": {"Y 4d": {"electrons_per_atom": 2.4, "centre_eV": -2.18, "lower_mark_eV": -5.4, "upper_mark_eV": -0.3}, "Pd 4d": {"electrons_per_atom": 9.4, "centre_eV": -2.95, "lower_mark_eV": -3.7, "upper_mark_eV": -2.0}, "Ga 4s": {"electrons_per_atom": 1.3, "centre_eV": -6.23, "lower_mark_eV": -7.5, "upper_mark_eV": -2.1}, "Ga 4p": {"electrons_per_atom": 2.7, "centre_eV": -2.18, "lower_mark_eV": -4.4, "upper_mark_eV": -0.4}}, "states_at_the_fermi_level_per_eV_per_atom": 0.5, "mean_states_per_eV_per_atom_in_ranges_from_the_fermi_level": {"−1.5 to 0 eV": 0.54, "−0.3 to 0 eV": 0.53, "0 to 0.3 eV": 0.37, "0 to 1.5 eV": 0.31}, "shares_at_the_fermi_level_percent": {"Y 4d": 42, "Ga 4p": 28, "Pd 4d": 16, "Ga 4s": 1, "the rest": 13}, "states_at_the_fermi_level_per_eV_per_atom_of_its_element": {"Y 4d": 0.85, "Pd 4d": 0.32, "Ga 4s": 0.023, "Ga 4p": 0.56}}, "ground_state": {"method": "r²SCAN", "program": "our DFT code", "energy_above_hull_meV_per_atom": 97, "magnetic_order": "none"}, "notes_on_the_results": {"notes": ["Within 1.5 eV of the Fermi level the density of states, per eV and atom and averaged over about 0.1 eV, is highest (0.71) at −1.00 eV. Within 1.5 eV of the Fermi level it is lowest (0.21) at +1.35 eV."]}, "run_times": {"this_property": ["Our DFT code, r²SCAN single point with density of states (4 atoms, 9×9×9 k-mesh, 17×17×17 k-mesh for the density of states): 31 s on 4 vCPUs (Intel Xeon)."]}}